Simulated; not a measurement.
{"formula": "CaNiRuB2", "space_group": "I-4m2", "property": "phonon-limited electrical resistivity", "method": {"name": "Harmonic phonons and their coupling to the electrons by linear response in r²SCAN, without spin–orbit coupling, and then the Boltzmann equation, whose result our own script scales to the converged plasma energy", "program": "dft", "known_error": "In our tests it gave 0.35 to 1.6 times the measured resistivities of 37 compounds, and typically 0.85 times."}, "notes": ["The mesh of phonons stands for a supercell 11 Å wide. The electrons' smearing of 0.4 eV, with which the phonons were calculated, can hide a weak charge-density wave. For the sums over the Fermi surface, the phonons and their coupling were interpolated onto a much denser mesh.", "The resistivity that is given without an axis is the inverse of the conductivity's mean over directions, the mean free path is a mean too, and the plasma energy a root mean square.", "In our tests on 20 superconductors, λ in r²SCAN was typically 1.5 times the value inferred from experiment."], "caution": "Some of these results are doubtful; see the notes after them.", "values": {"resistivity_300K_microohm_cm": 46, "resistivity_by_axis_300K_microohm_cm": {"a": 32, "c": 320}, "resistivity_rise_300K_percent_per_K": 0.42, "resistivity_77K_microohm_cm": 5.1, "resistivity_of_8nm_wire_along_best_of_three_axes_300K_microohm_cm": 67, "current_weighted_mean_free_path_300K_nm": 13, "drude_lifetime_300K_fs": 27, "electronic_thermal_conductivity_by_wiedemann_franz_300K_W_per_m_K": 16, "plasma_energy_eV": 2.0, "plasma_energy_by_axis_eV": {"a": 2.4, "c": 0.65}, "root_mean_square_fermi_speed_1e6_m_per_s": 0.39, "states_of_both_spins_at_fermi_level_per_eV_per_atom": 0.13, "electron_phonon_coupling_lambda": 0.17, "transport_electron_phonon_coupling": 0.18, "phonon_energy_below_which_half_of_the_transport_coupling_lies_meV": 23, "phonon_energy_below_which_half_of_the_resistivity_at_77K_lies_meV": 18}, "structure": {"cell": {"a": 3.706, "c": 9.982}, "sites": [["Ca", "2a", 0, 0, 0], ["Ni", "2c", 0, 0.5, 0.25], ["Ru", "2d", 0, 0.5, 0.75], ["B", "4e", 0, 0, 0.3361]], "relaxed_in": "r²SCAN", "starting_structure": "a calculated one from the Alexandria database"}, "ground_state": {"method": "r²SCAN", "program": "dft", "energy_above_hull_meV_per_atom": 0, "magnetic_order": "none"}, "notes_on_the_results": {"notes": ["In μΩ cm, the resistivity is 1207 times the transport coupling, λ_tr, over the square of the plasma energy in eV, times 0.86 for how fully 300 K excites the phonons, and times 0.96 for the rest: the current favours the states that scatter least, and the bands change within kT of the Fermi level. The rise with temperature and the value at 77 K are by Ziman's formula, which at 77 K lay 10 to 80% above the full Boltzmann equation in our tests.", "The wire is a square one along b, the best of three directions at right angles, whose walls scatter every electron diffusely. Wires in other directions may differ: in our two tests on cubic metals, they gave up to 7% more in NiAl, and about twice as much in ReO₃.", "The mean free path isn't scaled to the converged plasma energy, and its convergence with the mesh for the Fermi surface wasn't checked. With an eighth of the points on the mesh for the Fermi surface, the resistivity comes out 3% lower, and changes by up to 3% along single directions, and the wire's differs by 2%. The full mesh's density of states is within 3% of the converged one. The phonons' own mesh wasn't refined. The phonons were calculated directly at none of the wavevectors that would double the primitive cell, so an instability there could be missed."]}, "run_times": {"this_property": ["r²SCAN single point, 2 runs (5 atoms): 6 s (147 k-points) and 17 s (1,600 k-points) on 4 vCPUs (Intel Xeon).", "r²SCAN relaxation (5 atoms, 576 k-points, 3 steps): 13 s on 4 vCPUs (Intel Xeon).", "r²SCAN DFPT electron–phonon coupling with its ground state, Boltzmann resistivity and Eliashberg equations (5 atoms, 9×9×9 k-mesh, 3×3×3 q-mesh, 22×22×22 fine k- and q-mesh): 13 min on 60 vCPUs (Intel Xeon).", "Together these used 13 vCPU-hours."]}}